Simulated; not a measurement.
{"formula": "FrCmPo2", "space_group": "R-3m", "property": "refractive index and optical absorption", "method": {"name": "r²SCAN+rVV10 by independent particles, moved to HSE06's gap, without excitons, local fields, phonons or spin–orbit coupling", "program": "dft", "known_error": "In our test on PbTe, whose gap spin–orbit coupling nearly closes, this method falsely made it a solar cell of 28% efficiency."}, "notes": ["In a magnet one shift for all transitions is crude, and those within an ion's own shell, which colour many such crystals, are missing. With Cm and Po, spin–orbit coupling could lower the edge by anything from almost nothing to about 1.2 eV, and no value from this spectrum is corrected for that. If p, d or f levels of Cm and Po form a band edge, spin–orbit coupling mixes them, which can brighten a weak or forbidden transition, though not one that parity forbids, and can shrink the spread between polarisations. r²SCAN+rVV10 misplaces the f levels of Cm, so the transitions from or to them are unreliable.", "Spin–orbit coupling, which is left out, may change the gap and this spectrum.", "The onsets share the error of HSE06's gap. We have no test on such magnets, and in our tests on four magnetic dioxides of actinides HSE06 missed the measured gap by 0.3 eV on average.", "The remaining notes are on the crystal's structure and ground state.", "Nearly all the compounds of Cm, Fr and Po from which the hull is built are copies of like elements' compounds, so a missing competing phase is likelier than usual.", "The ground state's two gaps alone don't show whether spin–orbit coupling has inverted the bands.", "Without spin–orbit coupling, the gap in r²SCAN+rVV10 of a compound of Pb, Bi or Po can be far wider than the real one, as it is in PbTe and Bi₂Te₃.", "With spin–orbit coupling a gap in r²SCAN+rVV10 is usually too narrow, unless the bands are inverted, so it needn't be nearer the real one than the gap without.", "r²SCAN+rVV10 can choose the wrong magnetic order, or give one to a crystal that really has none."], "caution": "Some of these results are doubtful; see the notes after them.", "structure": {"cell": {"a": 4.683, "c": 27.659}, "sites": [["Fr", "3a", 0, 0, 0], ["Cm", "3b", 0, 0, 0.5], ["Po", "6c", 0, 0, 0.2309]], "relaxed_in": "r²SCAN+rVV10", "starting_structure": "a guess, made by putting other elements into another crystal's structure, with its cell estimated from like compounds, by learned potentials and a fit to DFT's volumes"}, "values": {"refractive_index_at_long_wavelengths": 2.71, "electronic_permittivity": 7.37, "refractive_index_at_589_nm": 3.33, "refractive_index_at_589_nm_by_polarisation": {"across c": 3.45, "along c": 3.1}, "birefringence_at_long_wavelengths": 0.162, "birefringence_at_589_nm": 0.404, "abbe_number": null, "onset_of_direct_absorption_at_1_per_μm_eV": 1.88, "onset_above_band_gap_eV": 0.16, "onset_of_direct_absorption_at_10_per_μm_eV": 2.45, "direct_absorption_at_589_nm_per_μm": 4.7, "efficiency_of_an_ideal_solar_cell_0.5_μm_thick_by_direct_absorption_percent": 23.1}, "ground_state": {"method": "r²SCAN+rVV10", "program": "dft", "energy_above_hull_meV_per_atom": 0, "magnetic_order": "antiferromagnetic"}, "notes_on_the_results": {"notes": ["Spin–orbit coupling takes much of r²SCAN+rVV10's gap, so this spectrum, which lacks it, may be far from the real one.", "Every transition is moved up by 0.27 eV, which makes the least direct gap 1.81 eV, as in HSE06. The band gap in HSE06 is 1.72 eV, and without phonons nothing is absorbed between the two.", "The transition across r²SCAN+rVV10's least direct gap is weak: its Kane energy 2|p|²/m is 0.74 eV, as a mean over polarisations (1.1 across c and 0.00 along c). The first transition at that point whose mean Kane energy is 1 eV or more lies 0.64 eV higher.", "Some polarisation reaches 1 per μm at 1.83 eV, and at 2.21 eV all of them do, a spread of 0.39 eV. By axis, it is first reached at 1.85 eV across c and 2.21 eV along c.", "Up to 9 eV, the mean ε₂, smoothed by 0.1 eV, has peaks of 10 at 3.0 eV and 8.7 at 5.2 eV.", "Light of 589 nm lies above the direct gap, so the index there is the real part of a complex one, which we haven't tested and which can change fast with the wavelength. The mean index rises by 0.6572 from 656 to 486 nm, for an Abbe number of 3.6, which doesn't count, since the crystal absorbs at or near those wavelengths.", "Sunlight (AM1.5G) offers 22.0 mA/cm² above the band gap of 1.72 eV, of which a film 500 nm thick on a mirror, with no reflection at its front, absorbs 17.8 by direct transitions. With only the radiative loss of a perfect absorber with that gap, a film's efficiency would be 23.1%.", "The order of its spins splits polarisations that the given structure makes alike, so the spread of the onsets is unsure, and the birefringence may owe something to that order."]}, "run_times": {"this_property": ["HSE06 single point with band energies (8 atoms, 25 k-points, bands at 6 k-points, spin-polarised): 6.3 min on 32 vCPUs (Intel Xeon).", "PBEsol+U single point (8 atoms, 9 k-points, spin-polarised): 13 s on 4 vCPUs (Intel Xeon).", "HSE06 single point (8 atoms, 25 k-points, spin-polarised): 4.1 min on 16 vCPUs (Intel Xeon).", "r²SCAN+rVV10 single point with independent-particle optics, 2 runs (8 atoms, 128 k-points, spin-polarised): 23 s (1 k-point for the optics, 43 empty bands) and 35 min (82 empty bands, k·p interpolation between the k-points) on 16 vCPUs.", "Together these used 14 vCPU-hours."]}}